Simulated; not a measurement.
{"formula": "KHF2", "space_group": "I4/mcm", "property": "point defect", "of": {"defect": "O on F's site"}, "method": {"name": "r²SCAN supercell at one k-point, searched from several starting structures in PBEsol, corrected for its size, and set against HSE06's band edges", "program": "VASP 6.6.1, with our DFT code for the band edges and the permittivity, and pydefect 0.10.1 for the correction", "known_error": "Twenty-four acceptors' levels were 0.26 eV from measured ones on average, and mostly too deep; formation energies were 0.5 eV off for Schottky and Frenkel pairs, nearly all in halides, and a like calculation of neutral oxygen vacancies was 0.8 eV off."}, "notes": ["Charges from +3 to −1 were calculated, in a supercell of 64 atoms whose images lie 10.4 Å apart. There, at one mean-value k-point, away from Γ, VASP relaxed 14 defect structures with PBEsol, and then, with r²SCAN, the best at each charge that the defect held. A relaxation stops, often at its first step in the second functional, once it is predicted to gain under 4 meV more in the first or 8 meV in the second, and that gain is counted. One that runs out of steps may have up to 50 meV left. The size correction (after Kumagai and Oba) uses a static permittivity of 4.5 to 6.9 by axis.", "Only the nearest neighbours are listed, so longer bonds may be left out.", "The remaining notes are on the crystal's structure and ground state.", "The gap of a halide in r²SCAN is typically 25 to 35% too narrow, by our tests."], "caution": "Some of these results are doubtful; see the notes after them.", "values": {"stable_charges": null, "transition_levels": null, "formation_energy_with_fermi_level_at_valence_band_top_eV": null, "formation_energy_with_fermi_level_in_mid_gap_eV": null}, "structure": {"cell": {"a": 5.615, "c": 6.731}, "sites": [["K", "4a", 0, 0, 0.25], ["H", "4d", 0, 0.5, 0], ["F", "8h", 0.1434, 0.6434, 0]], "relaxed_in": "r²SCAN", "starting_structure": "a measured one from the Crystallography Open Database"}, "ground_state": {"method": "r²SCAN", "program": "our DFT code", "energy_above_hull_meV_per_atom": 0, "magnetic_order": "none"}, "notes_on_the_results": {"notes": ["The band edges are HSE06's, by our DFT code, 9.4 eV apart. Aligned by the mean electrostatic potential, HSE06's valence-band top lies 1.09 eV below r²SCAN's, and its conduction-band bottom 0.31 eV above r²SCAN's, whose gap is 7.99 eV with the supercell's settings. Unless it is said below, a deep level stays put while those edges move, so its depth changes by that edge's shift.", "The defect's levels aren't settled, since at a charge of +3 a run didn't finish or didn't settle.", "The study goes on without counting those runs of the defect, so none of the numbers below is settled. That leaves no calculated state at a charge of +3, though one there may be stable. It may lie far lower, so any formation energy below may be far too high, and any charge beyond those that were calculated is a guess. As the Fermi level rises through the gap, the defect's charge goes from +2 to +1, then 0, then −1. (+2/+1) lies 1.32 eV above the valence-band top and 8.08 eV below the conduction-band bottom. (+1/0) lies 2.43 eV above the valence-band top and 6.97 eV below the conduction-band bottom. (0/−1) lies 4.61 eV above the valence-band top and 4.79 eV below the conduction-band bottom. A missing state could only deepen the acceptor level.", "At a charge of −1, it has 1 H at 0.98 Å, where F had 1 H at 1.14 Å. At a charge of 0, with one unpaired electron and 95% of the atoms' spin on one O, it has 1 H at 1.07 Å, where F had 1 H at 1.14 Å. At a charge of +1, it has 1 H at 1.18 Å, where F had 1 H at 1.14 Å, and lies 0.6 Å off the site, and one H atom has moved 1.1 Å off its site. At a charge of +2, with one unpaired electron and 72% of the atoms' spin on one O, it has 1 F at 1.38 Å, where F had 1 H at 1.14 Å (of which 1 H is now 2.91 Å away), and lies 1.4 Å off the site, and 2 H atoms have moved 1.1 to 1.3 Å away from the defect's site.", "Formation energy, not settled: 2.04 eV with the Fermi level in mid-gap (−1.61 eV at the valence-band top and −2.66 eV at the conduction-band bottom), under the conditions of growth that favour the defect most, with chemical potentials, counted from the elements at 0 K, of −1.10 eV for O and −2.82 eV for F, in equilibrium with O₂ gas at 1000 K and 1 bar, solid KF from the Materials Project and solid KF·2H₂O from the Materials Project. Where the energy is below zero, the defect would form until it had moved the Fermi level.", "At a charge of 0 the defect can capture an electron from the conduction-band bottom, which frees 4.79 eV. Its luminescence isn't settled, since its levels aren't, so these numbers are only for information. The atoms then move, by 3.0 amu^½ Å in mass-weighted distance, and give 1.86 eV to phonons, so the emission peaks at 2.92 eV. Of that relaxation, 0.80 eV is the correction for the cell's size, mostly for the ions' polarisation beyond it. The motion and its forces are only those within the cell. By the forces that set off that motion, the phonons' mean energy is 161 meV, and so the Huang–Rhys factor is 12. That makes the band 1.29 eV wide at half its height in the cold, and 1.29 eV at 300 K. The two states' parabolas cross 1.1 eV up, which is the classical barrier to capture without light. Any error in HSE06's gap passes into these energies.", "At a charge of +3 at least one starting structure didn't settle, or rearranged the whole cell, and is left out."]}, "run_times": {"this_property": ["Our DFT code, r²SCAN single point (8 atoms, 5×5×5 k-mesh): 5 s on 4 vCPUs (AMD EPYC).", "Our DFT code, HSE06 single point with band energies, 2 runs (8 atoms, 75 k-points): 11 s (bands at 1 k-point) and 13 s (bands at 2 k-points) on 16 vCPUs (AMD EPYC).", "Our DFT code, r²SCAN single point with band energies (8 atoms, 6×6×6 k-mesh, bands at 4 k-points): 6 s on 4 vCPUs (AMD EPYC).", "Our DFT code, r²SCAN DFPT Γ-point phonons, permittivity and Born charges with their ground state (8 atoms, 5×5×5 k-mesh, further k-points of its own for the field's response): 14 s on 16 vCPUs (AMD EPYC).", "pydefect, finite-size charge corrections, 15 runs: 2 to 4 s each on 4 vCPUs, summing to 38 s.", "Its runs, timed or not, include those on the perfect crystal, and any on an element, but not those behind its hull of competing phases."]}}